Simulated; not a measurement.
{"layers_of": "SiH", "formula": "SiH", "series": "Only the coverage changes.", "face": "Pt(111)", "about": "Part of a network of reactions for the thermal atomic layer deposition of Pt on itself. The slab was cut from the crystal at rev-vdW-DF2's lattice (a = 3.954 Å), and is 6.8 Å thick, with its lowest 50% of atoms held. In rev-vdW-DF2's tests of this slab with Cl, CO and an adatom, a finer k-mesh than the energies' moved an energy of adsorption by up to 0.02 eV (1.5%), a wider cell (where the site was the same) by 0.03 eV (1.7%), and more held layers by 0.04 eV (2.7%), where the percentages are of those energies' mean size.", "method": "Plane-wave PAW DFT in our DFT code. rev-vdW-DF2 made the structures and vibrations, from starts that learned potentials proposed, and r²SCAN+rVV10, optB88-vdW and RPBE are single points on those structures. optB88-vdW is close kin to rev-vdW-DF2, so their agreement shows little. RPBE has no dispersion, so it binds large fragments too weakly, to the slab and to each other. A star marks what is adsorbed. Energies are electronic, with no zero-point energy unless they say so. PET-MAD ran with D3 dispersion. The slab is Pt76, with its lowest 38 atoms held, in a cell of 1.29 nm² by 25 Å, with a dipole correction. Its k-mesh is 2×2 shifted for structures and 3×3 shifted for energies, which are extrapolated from a Gaussian smearing of 0.2 eV. Each energy had a search for lower electronic states. rev-vdW-DF2's also tested for a magnet, and the other methods have spin only where it found one. Each layer is the lowest that was found with every copy whole and touching the slab, and with no atom of the slab over about 1.8 Å from its site. It has to repeat with the cell, so an order that doesn't fit is missed. Copies may not come within bonding distance, of about 1.25 single bonds, except by metal, Si or B atoms, or as bare P. Nothing here tests a layer against breaking up, or against a compound of the film.", "known_errors": ["Against 9 binding energies of H, O and small molecules on Ru, Rh and Ir, derived from measurements, the mean absolute error was 0.33 eV (29% of the mean size) in rev-vdW-DF2, 0.49 (43%) in r²SCAN+rVV10, 0.33 (29%) in optB88-vdW and 0.29 (25%) in RPBE. In rev-vdW-DF2, all of them were too strong. RPBE's error is mostly that of NH₃ and two alkanes, which it binds too weakly or not at all. In rev-vdW-DF2, 7 differences between them of over 0.2 eV (0.61 on average) were 25% off, and 100% had the right sign. So rev-vdW-DF2 missed our pass mark (0.2 eV and 25%, with differences under 50% off and 85% right in sign). Trends between faces are barely tested. No measured case had a halogen, a precursor or a large ligand, or was on Mo or a compound.", "Against the 7 densest layers seen in vacuum on Ru and Rh, the mean absolute error was 0.10 of a layer (17% of the mean size) in rev-vdW-DF2, 0.14 (23%) in r²SCAN+rVV10, 0.10 (17%) in optB88-vdW and 0.08 (14%) in RPBE. Ours end where one more molecule binds by under 30 kT, partly at assumed temperatures, and Cl's and Br's were 56% and 31% too dense in rev-vdW-DF2, though slow sticking may limit the measured ones. Against 2 measured falls of binding with coverage on Ru, the mean absolute error was 0.18 eV (41% of the mean size) in rev-vdW-DF2, 0.15 (34%) in r²SCAN+rVV10, 0.18 (40%) in optB88-vdW and 0.07 (16%) in RPBE. So rev-vdW-DF2 met our pass mark (20% in the layers, and 0.2 eV and 50% in the falls). No measured case was of a large ligand, or on Mo or a compound.", "For 42 random fragments and faces, a search twice as long from another seed differed by 0.010 eV a copy on average over 216 counts (4% of their mean change with coverage), and 0.24 at worst, where no atom of the slab had moved by over 0.8 Å. Where one had, it was 0.037 eV a copy on average over 69 counts (11% of their mean change with coverage), and 0.23 at worst.", "In 54 random cases with no spin in the narrower cells, VASP's r²SCAN+rVV10 gave the changes in a copy's mean energy with coverage within 0.011 eV of this program's on average (2.4% of their mean size), and 0.05 eV at worst."], "search": "At each count the learned potential PET-MAD began 80 to 96 relaxations, of ordered and random arrangements and of changes to the lowest. Another learned potential also ranked the lowest, with short anneals. DFT relaxed up to 4 of each count, and a lower one may exist.", "reaction": "SiH4(g) → SiH* + 1.5 H2(g)", "how_to_read": "A further copy's energy is the mean for those added since the row before. Structures have z from the clean slab's highest atom. Distances between copies leave out H. Only the last listed copy vibrates, with everything else still, and it needn't be a typical one.", "clean_face_in_rev-vdW-DF2": {"sides_Å": [[12.19, 0.0], [-6.09, 10.55]], "repeats_of_its_smallest_cell": 19, "work_function_eV": 5.95, "highest_atoms_Å": "Pt -1.60 6.85 -2.30; Pt -1.92 9.63 -2.30; Pt 1.61 0.18 -2.30; Pt 1.29 2.96 -2.30; Pt 0.96 5.74 -2.30; Pt 0.64 8.51 -2.30; Pt 3.85 1.85 -2.30; Pt 3.53 4.63 -2.30; Pt 3.21 7.40 -2.30; Pt 2.89 10.18 -2.30; Pt 6.42 0.74 -2.30; Pt 6.10 3.52 -2.30; Pt 5.78 6.29 -2.30; Pt 5.45 9.07 -2.30; Pt 8.66 2.40 -2.30; Pt 8.34 5.18 -2.30; Pt -4.17 7.96 -2.30; Pt 11.23 1.29 -2.30; Pt -1.28 4.07 -2.30; Pt -3.20 6.67 0.00; Pt -3.52 9.45 0.00; Pt 0.01 0.00 0.00; Pt -0.31 2.78 0.00; Pt -0.63 5.56 0.00; Pt -0.96 8.34 0.00; Pt 2.25 1.67 0.00; Pt 1.93 4.45 0.00; Pt 1.61 7.23 0.00; Pt 1.29 10.01 0.00; Pt 4.82 0.56 0.00; Pt 4.50 3.34 0.00; Pt 4.18 6.12 0.00; Pt 3.86 8.89 0.00; Pt 7.06 2.23 0.00; Pt 6.74 5.01 0.00; Pt 6.42 7.78 0.00; Pt 9.63 1.12 0.00; Pt 9.31 3.89 0.00"}, "layers": [{"copies": 1, "per_nm²": 0.8, "each_further_copy_eV": {"rev-vdW-DF2": -2.29, "r²SCAN+rVV10": -2.57, "optB88-vdW": -2.16, "RPBE": -1.8, "range": "0.77 eV, 35% of their mean size (0.41 eV without RPBE)", "signs": "agree"}, "in_rev-vdW-DF2": {"copies_by_their_bonds": {"Si to 3 Pt": 1}, "bonds_to_the_slab_Å": {"Si–Pt": "2.30"}, "mean_bader_charge_e": 1.43, "work_function_eV": 5.63, "largest_move_of_a_slab_atom_Å": 0.15, "the_last_copy's_wavenumbers_cm-1": "255 256 396 511 514 2135", "structure_Å": "Si 2.89 3.16 1.64; H 2.89 3.16 3.14"}}, {"copies": 3, "per_nm²": 2.3, "each_further_copy_eV": {"rev-vdW-DF2": -2.16, "r²SCAN+rVV10": -2.39, "optB88-vdW": -2.05, "RPBE": -1.7, "range": "0.69 eV, 33% of their mean size (0.34 eV without RPBE)", "signs": "agree"}, "mean_of_all_copies_eV": {"rev-vdW-DF2": -2.2, "r²SCAN+rVV10": -2.45, "optB88-vdW": -2.08, "RPBE": -1.73}, "in_rev-vdW-DF2": {"copies_by_their_bonds": {"Si to 3 Pt": 3}, "bonds_to_the_slab_Å": {"Si–Pt": "2.29 to 2.30"}, "to_the_nearest_other_copy_Å": "4.87 to 5.61", "mean_bader_charge_e": 1.43, "work_function_eV": 5.08, "largest_move_of_a_slab_atom_Å": 0.15, "the_last_copy's_wavenumbers_cm-1": "253 255 402 511 515 2114", "structure_Å": "Si 3.20 7.41 1.64; H 3.20 7.42 3.14; Si 8.36 5.20 1.65; H 8.37 5.22 3.15; Si 1.30 2.93 1.64; H 1.31 2.92 3.14"}}, {"copies": 6, "per_nm²": 4.7, "each_further_copy_eV": {"rev-vdW-DF2": -2.15, "r²SCAN+rVV10": -2.5, "optB88-vdW": -1.99, "RPBE": -1.72, "range": "0.78 eV, 37% of their mean size (0.51 eV without RPBE)", "signs": "agree"}, "mean_of_all_copies_eV": {"rev-vdW-DF2": -2.17, "r²SCAN+rVV10": -2.48, "optB88-vdW": -2.04, "RPBE": -1.73}, "in_rev-vdW-DF2": {"copies_by_their_bonds": {"Si to 4 Pt": 6}, "bonds_to_the_slab_Å": {"Si–Pt": "2.32 to 2.42"}, "to_the_nearest_other_copy_Å": "2.92 to 2.93", "contacts_of_bonding_length_between_copies": {"Si–Si": 3}, "mean_bader_charge_e": 1.32, "work_function_eV": 4.97, "largest_move_of_a_slab_atom_Å": 0.72, "the_last_copy's_wavenumbers_cm-1": "259 324 357 574 593 2119", "structure_Å": "Si 8.13 4.42 1.57; H 8.18 4.52 3.07; Si -2.14 7.39 1.57; H -2.07 7.30 3.06; Si -0.52 4.25 1.57; H -0.61 4.24 3.06; Si 2.04 2.82 1.59; H 2.09 2.72 3.09; Si 5.62 2.92 1.60; H 5.49 2.93 3.09; Si -2.17 10.31 1.60; H -2.10 10.42 3.09"}}, {"copies": 7, "per_nm²": 5.4, "each_further_copy_eV": {"rev-vdW-DF2": -1.72, "r²SCAN+rVV10": -1.93, "optB88-vdW": -1.6, "RPBE": -1.22, "range": "0.71 eV, 44% of their mean size (0.33 eV without RPBE)", "signs": "agree"}, "mean_of_all_copies_eV": {"rev-vdW-DF2": -2.11, "r²SCAN+rVV10": -2.4, "optB88-vdW": -1.98, "RPBE": -1.65}, "in_rev-vdW-DF2": {"copies_by_their_bonds": {"Si to 4 Pt": 6, "Si to 3 Pt": 1}, "bonds_to_the_slab_Å": {"Si–Pt": "2.29 to 2.42"}, "to_the_nearest_other_copy_Å": "2.94 to 4.67", "mean_bader_charge_e": 1.34, "work_function_eV": 4.73, "largest_move_of_a_slab_atom_Å": 0.72, "the_last_copy_is_bonded": "Si to 3 Pt", "the_last_copy's_wavenumbers_cm-1": "243 252 414 502 504 2112", "structure_Å": "Si 8.13 4.43 1.57; H 8.18 4.54 3.07; Si -2.13 7.40 1.58; H -2.06 7.31 3.07; Si -0.56 4.25 1.58; H -0.68 4.24 3.07; Si 2.02 2.81 1.61; H 2.09 2.69 3.10; Si 5.59 2.93 1.59; H 5.45 2.94 3.08; Si -2.16 10.35 1.60; H -2.08 10.46 3.09; Si 4.66 7.55 1.71; H 4.69 7.57 3.20"}}, {"copies": 9, "per_nm²": 7.0, "mean_of_all_copies_eV": {"rev-vdW-DF2": -2.0, "r²SCAN+rVV10": -2.26, "optB88-vdW": -1.88, "RPBE": -1.56}, "in_rev-vdW-DF2": {"copies_by_their_bonds": {"Si to 4 Pt": 9}, "bonds_to_the_slab_Å": {"Si–Pt": "2.32 to 2.62"}, "to_the_nearest_other_copy_Å": "2.99 to 3.90", "mean_bader_charge_e": 1.27, "work_function_eV": 4.6, "largest_move_of_a_slab_atom_Å": 1.0, "the_last_copy's_wavenumbers_cm-1": "207 228 384 492 570 2092", "structure_Å": "Si 6.10 8.97 1.82; H 6.35 9.02 3.30; Si 5.53 2.99 1.60; H 5.30 3.03 3.08; Si 8.12 4.52 1.61; H 8.19 4.71 3.10; Si 2.01 2.74 1.61; H 2.07 2.51 3.09; Si -2.07 7.36 1.61; H -1.92 7.21 3.10; Si 8.76 0.24 1.82; H 8.60 0.45 3.30; Si -2.09 10.36 1.61; H -1.92 10.54 3.09; Si -0.60 4.21 1.61; H -0.80 4.16 3.10; Si 2.79 6.89 1.82; H 2.70 6.65 3.29"}}, {"copies": 10, "per_nm²": 7.8, "mean_of_all_copies_eV": {"rev-vdW-DF2": -1.89, "r²SCAN+rVV10": -2.14, "optB88-vdW": -1.76, "RPBE": -1.44}, "in_rev-vdW-DF2": {"copies_by_their_bonds": {"Si to 4 Pt": 8, "Si to 3 Pt": 2}, "bonds_to_the_slab_Å": {"Si–Pt": "2.29 to 2.49"}, "to_the_nearest_other_copy_Å": "2.92 to 3.55", "contacts_of_bonding_length_between_copies": {"Si–Si": 1}, "mean_bader_charge_e": 1.29, "work_function_eV": 4.52, "largest_move_of_a_slab_atom_Å": 1.33, "the_last_copy_is_bonded": "Si to 4 Pt", "the_last_copy's_wavenumbers_cm-1": "224 239 370 481 590 2093", "structure_Å": "Si 6.89 9.00 1.80; H 6.86 9.12 3.29; Si 5.62 3.01 1.62; H 5.42 3.07 3.10; Si 8.18 4.56 1.60; H 8.21 4.75 3.09; Si 2.17 2.88 1.67; H 2.38 2.73 3.15; Si -2.07 7.39 1.60; H -2.13 7.23 3.08; Si -2.14 10.52 1.61; H -2.20 10.70 3.10; Si -0.54 4.41 1.65; H -0.75 4.52 3.13; Si 4.58 7.21 1.88; H 4.80 6.57 3.22; Si 1.46 8.91 1.82; H 1.12 8.80 3.27; Si 11.03 0.73 1.82; H 11.09 1.05 3.29"}}, {"copies": 12, "per_nm²": 9.3, "mean_of_all_copies_eV": {"rev-vdW-DF2": -1.68, "r²SCAN+rVV10": -1.92, "optB88-vdW": -1.54, "RPBE": -1.23}, "in_rev-vdW-DF2": {"copies_by_their_bonds": {"Si to 4 Pt": 12}, "bonds_to_the_slab_Å": {"Si–Pt": "2.32 to 2.98"}, "to_the_nearest_other_copy_Å": "2.68 to 3.20", "contacts_of_bonding_length_between_copies": {"Si–Si": 6}, "mean_bader_charge_e": 1.19, "work_function_eV": 4.39, "largest_move_of_a_slab_atom_Å": 1.46, "the_last_copy's_wavenumbers_cm-1": "232 279 355 433 587 2097", "structure_Å": "Si 6.26 8.96 1.93; H 6.62 8.97 3.38; Si 5.51 2.81 1.65; H 5.23 2.81 3.12; Si 8.24 4.48 1.66; H 8.37 4.69 3.14; Si 2.17 2.79 1.67; H 2.31 2.54 3.14; Si -2.17 7.29 1.66; H -2.03 7.08 3.14; Si 8.68 0.38 1.92; H 8.45 0.67 3.38; Si -2.22 10.47 1.65; H -2.07 10.69 3.13; Si -0.63 4.34 1.67; H -0.89 4.34 3.15; Si 2.73 6.78 1.93; H 2.55 6.44 3.37; Si 5.37 6.35 1.79; H 5.48 6.31 3.29; Si 0.89 8.82 1.78; H 0.79 8.76 3.27; Si 11.34 0.88 1.80; H 11.35 1.02 3.29"}}, {"copies": 13, "per_nm²": 10.1, "mean_of_all_copies_eV": {"rev-vdW-DF2": -1.52, "r²SCAN+rVV10": -1.73, "optB88-vdW": -1.39, "RPBE": -1.05}, "in_rev-vdW-DF2": {"copies_by_their_bonds": {"Si to 3 Pt": 6, "Si to 4 Pt": 5, "Si to 2 Pt": 2}, "bonds_to_the_slab_Å": {"Si–Pt": "2.23 to 2.58"}, "to_the_nearest_other_copy_Å": "2.32 to 3.22", "contacts_of_bonding_length_between_copies": {"Si–Si": 2}, "mean_bader_charge_e": 1.19, "work_function_eV": 4.35, "largest_move_of_a_slab_atom_Å": 1.7, "the_last_copy_is_bonded": "Si to 3 Pt", "the_last_copy's_wavenumbers_cm-1": "231 346 386 544 613 2074", "structure_Å": "Si -3.14 8.26 2.58; H -2.84 9.03 3.84; Si 0.38 5.92 1.86; H 0.70 5.59 3.29; Si 6.88 7.46 2.32; H 5.93 8.12 3.30; Si 4.87 10.53 1.70; H 4.84 10.43 3.19; Si 2.72 7.98 1.40; H 2.68 7.95 2.90; Si -0.30 9.46 1.83; H -0.16 10.06 3.21; Si 2.01 11.43 1.80; H 2.07 11.32 3.29; Si 1.86 -0.04 1.86; H 1.52 0.35 3.27; Si 3.97 5.04 1.88; H 3.55 4.97 3.32; Si 10.55 3.38 1.47; H 10.61 3.40 2.97; Si 4.72 1.93 1.54; H 4.72 1.97 3.04; Si 1.51 2.91 1.80; H 1.37 2.91 3.30; Si 7.51 3.78 2.08; H 8.01 3.33 3.43"}}], "denser_layers": "With 15 copies DFT's relaxations left no such layer: one of the slab's atoms left its site (5 starts); a copy broke up (2 starts). So the last row is where the search ended, and a real layer may saturate before or after it.", "lower_structures": ["In rev-vdW-DF2, with 12 in the cell, a start in which one of the slab's atoms left its site ended 0.19 eV a cell lower, so that layer is at best metastable.", "In rev-vdW-DF2, with 13 in the cell, a start in which one of the slab's atoms left its site ended 1.32 eV a cell lower, so that layer is at best metastable."], "whether_the_methods_agree_on_further_copies": {"margin_eV": 0.05, "on_each_member's_sign": {"agree": 4, "disagree": 0}, "on_each_pair's_order": {"agree": 5, "disagree": 1}}, "doubts": ["Some of these results are doubtful; see the notes after them."], "notes_on_the_results": {"doubts": ["With 9, 10, 12, 13 in the cell, atoms of the slab move by up to 1.7 Å, which the listed structures don't show. So those energies include a lifting of atoms or a rebuilding of the face, which wasn't searched for itself. They can lie several eV a cell above the lowest, so no further copy's energy is listed between such a row and the next."]}, "run_times": ["a search for a fragment's layers with the learned potential PET-MAD (120 atoms): 6,109 s on 16 vCPUs (Intel Xeon).", "anneals by molecular dynamics, and relaxations with a learned potential, and not DFT, 10 runs (78 to 114 atoms): 66 to 127 s each on one shared H100.", "relaxations with a learned potential, and not DFT, 10 runs (78 to 114 atoms): 1 to 4 s each on one shared H100.", "rev-vdW-DF2 relaxation of a slab in our DFT code, 46 runs (76 to 114 atoms): 80 to 985 s each on 16 vCPUs (AMD EPYC, Intel Xeon).", "rev-vdW-DF2 single point on a slab in our DFT code, with a search for lower electronic states, 10 runs (76 to 102 atoms): 26 to 1,145 s each on 16 vCPUs (AMD EPYC, Intel Xeon).", "r²SCAN+rVV10 single point on a slab in our DFT code, with a search for lower electronic states, 9 runs (76 to 102 atoms): 187 to 902 s each on 16 vCPUs (AMD EPYC, Intel Xeon).", "optB88-vdW single point on a slab in our DFT code, with a search for lower electronic states, 9 runs (76 to 102 atoms): 69 to 210 s each on 16 vCPUs (AMD EPYC, Intel Xeon).", "RPBE single point on a slab in our DFT code, with a search for lower electronic states, 9 runs (76 to 102 atoms): 45 to 157 s each on 16 vCPUs (AMD EPYC, Intel Xeon).", "rev-vdW-DF2 force constants of an adsorbate by finite differences in our DFT code, 8 runs (78 to 102 atoms): 261 to 498 s each on 16 vCPUs (AMD EPYC, Intel Xeon)."]}